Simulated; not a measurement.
{"step": "COOH* → CO2* + H*", "face": "Mo(111)", "about": "Part of a network of reactions for the thermal atomic layer deposition of Mo on itself. The slab was cut from the crystal at rev-vdW-DF2's lattice (a = 3.149 Å), and is 9.7 Å thick, with its lowest 50% of atoms held. In rev-vdW-DF2 its surface energy is 8% above that of the lowest face that was tried, (110). In rev-vdW-DF2's tests of this slab with Cl, CO and an adatom, a finer k-mesh than the energies' moved an energy of adsorption by up to 0.03 eV (1.5%), a wider cell (where the site was the same) by 0.010 eV (0.6%), and more held layers by 0.06 eV (3.7%), where the percentages are of those energies' mean size.", "method": "Plane-wave PAW DFT in our DFT code. rev-vdW-DF2 made the structures and vibrations, from starts that learned potentials proposed, and r²SCAN+rVV10, optB88-vdW and RPBE are single points on those structures. optB88-vdW is close kin to rev-vdW-DF2, so their agreement shows little, and RPBE has no dispersion, so it binds large fragments too weakly. A star marks what is adsorbed. Each fragment is alone in its cell on a clean face, where a film that grows is crowded and rough. Energies are electronic, with no zero-point energy unless they say so. The slab is Mo84, with its lowest 42 atoms held, in a cell of 1.20 nm² by 25 Å, with a dipole correction. Its k-mesh is 2×2 shifted for structures and 3×3 shifted for energies, which are extrapolated from a Gaussian smearing of 0.2 eV. Each energy had a search for lower electronic states. rev-vdW-DF2's also tested for a magnet, and the other methods have spin only where it found one. Wavenumbers are with the slab held still, so by the reduced mass the stretch of a bond to one of its atoms is too low, by up to about half where that atom is much the lighter. Reactants and products are each at their lowest found, and apart, from runs that aren't among those timed here. Atoms count as bonded within 1.22 times the sum of their covalent radii plus 0.1 Å, and hollows of different stacking aren't told apart.", "search": "The learned potential PET-MAD began 18 scans and 40 guesses with the bonds half made, and refined the lowest, which it also tried at 24 other places. Another learned potential climbed from 32 copies of the lowest tops. DFT tried 2 of the lowest paths, and a lower one may exist. Moves between sites and conformers are taken to be faster than the step. One calculator jumped between all these structures, which is the likely cause of any warning on its trajectory's energy.", "known_errors": ["Against 15 barriers of small molecules on Ru, Rh, Ir and NiAl, derived from measurements (three are those of functionals that match molecular beams, one of them RPBE), the mean absolute error was 0.41 eV (46% of the mean size) in rev-vdW-DF2, 0.50 (55%) in r²SCAN+rVV10, 0.35 (39%) in optB88-vdW and 0.16 (18%) in RPBE. On average rev-vdW-DF2 put the 7 from the gas 0.56 eV (77%) too low, the 5 splittings on the surface 0.29 eV (31%) too low and the 3 recombinations 0.28 eV (22%) too high. In rev-vdW-DF2, 29 differences between them of over 0.2 eV (0.87 on average) were 58% off, and 86% had the right sign. So rev-vdW-DF2 missed our pass mark (0.2 eV and 25%, with differences under 50% off and 85% right in sign). RPBE met it. Trends between faces are barely tested. No measured case had a halogen, a precursor or a large ligand, or was on Mo or a silicide.", "A random 162 steps were searched again on PET-MAD alone, about three times as hard and from another seed. In rev-vdW-DF2 its top was over 0.1 eV lower (about 14% of a typical barrier) in 24, and that much higher in 11. Only 10 of the lower ones were converged saddles that lead to the products, and those were at most 0.5 eV lower.", "As a test of the program alone, VASP made r²SCAN+rVV10 single points on the same structures for 1099 steps of smaller fragments without spin. Its barriers differed from our DFT code's by a mean 0.004 eV (0.6% of their mean size), and by at most 0.03."], "outcome": "The top is a saddle that was converged on DFT's forces, with a negative curvature along its mode. DFT relaxations from its two sides gave the structures before and after it. Those could stop at 0.05 eV/Å, so either may be a shelf and no true minimum.", "top_above_the_reactants_eV": {"rev-vdW-DF2": 0.46, "r²SCAN+rVV10": 0.52, "optB88-vdW": 0.53, "RPBE": 0.55, "range": "0.09 eV, 17% of their mean size (0.07 eV without RPBE)"}, "reaction_energy_eV": {"rev-vdW-DF2": -1.06, "r²SCAN+rVV10": -1.12, "optB88-vdW": -1.09, "RPBE": -1.08, "range": "0.06 eV, 6% of their mean size (0.06 eV without RPBE)", "signs": "agree"}, "rates": {"about": "By transition-state theory, at kT/h over the highest in free energy of the top and the two sides, with no tunnelling, diffusion or count of equivalent paths. Where two fragments meet, a constant is per site, and is to be multiplied by both coverages. The adsorbate's atoms vibrate harmonically on a rigid slab, with imaginary modes and those under 50 cm⁻¹ raised to that, which understates the entropy of what is loosely bound.", "°C": [200, 300, 400], "forward": {"rev-vdW-DF2_zero_point_change_to_the_top_eV": -0.2, "rev-vdW-DF2_prefactor_over_the_top_at_300_°C_per_s": "3.8e+12", "log10_rate_constant_per_s": {"rev-vdW-DF2": [9.7, 10.3, 10.7], "r²SCAN+rVV10": [9.1, 9.8, 10.2], "optB88-vdW": [9.0, 9.7, 10.2], "RPBE": [8.8, 9.5, 10.0], "range": [0.9, 0.8, 0.7], "range_without_RPBE": [0.7, 0.6, 0.5]}}, "backward": {"rev-vdW-DF2_zero_point_change_to_the_top_eV": -0.07, "rev-vdW-DF2_prefactor_over_the_top_at_300_°C_per_s": "5.1e+12", "log10_rate_constant_per_s": {"rev-vdW-DF2": [-2.8, -0.1, 1.9], "r²SCAN+rVV10": [-4.1, -1.1, 1.0], "optB88-vdW": [-3.8, -0.9, 1.2], "RPBE": [-3.9, -1.0, 1.1], "range": [1.3, 1.0, 0.9], "range_without_RPBE": [1.3, 1.0, 0.9]}}}, "in_rev-vdW-DF2": {"apart": {"COOH*": "O to 1 Mo (×2); C to 2 Mo", "H*": "H to 2 Mo", "CO2*": "O to 1 Mo (×2); C to 3 Mo"}, "along_the_path": {"before": {"eV_against_the_top_on_the_structures_mesh": -0.47, "parting_O3–H4_Å": 0.98, "bonded": "O to 1 Mo (×2); C to 2 Mo"}, "top": {"eV_against_the_top_on_the_structures_mesh": 0.0, "parting_O3–H4_Å": 1.24, "bonded": "O to 1 Mo (×2); C to 2 Mo"}, "after": {"eV_against_the_top_on_the_structures_mesh": -1.59, "parting_O3–H4_Å": 3.25, "bonded": "O to 1 Mo (×2); C to 3 Mo; H to 2 Mo"}}, "at_the_top": {"bonds_to_the_slab_Å": {"O1–Mo(s)": [2.05], "C2–Mo(s)": [2.15, 2.38], "O3–Mo(s)": [2.21]}, "own_bonds_Å": {"O1–C2": 1.3, "C2–O3": 1.38, "O3–H4": 1.24}, "bader_charge_e": -1.15, "bader_charges_e": {"O1": -1.09, "C2": 0.82, "O3": -1.06, "H4": 0.19}, "work_function_eV": {"clean": 4.27, "with_it": 4.62}, "d_band_centre_of_the_bonded_atoms_when_clean_eV": -0.13, "largest_move_of_a_slab_atom_Å": 0.16, "wavenumbers_cm-1": "1348i 132 181 219 324 373 467 647 723 879 1013 1221", "structure_Å": "O1 0.00 0.00 1.92; C2 0.87 -0.68 1.22; O3 1.08 -1.98 1.65; H4 0.45 -2.76 0.92; Mo(s) -0.92 0.45 0.14; Mo(s) 1.68 -0.01 -0.66; Mo(s) 2.52 -2.48 0.06"}}, "run_times": ["a search for a fragment's poses with the learned potential PET-MAD (88 atoms): 762 s on 16 vCPUs (Intel Xeon).", "a search for a step's saddles with the learned potential PET-MAD (88 atoms): 1,233 s on 16 vCPUs (Intel Xeon).", "rev-vdW-DF2 search for a saddle and its ends in our DFT code, with the learned potential PET-MAD choosing the steps (88 atoms): 1,047 s on 16 vCPUs (AMD EPYC).", "rev-vdW-DF2 relaxation of a slab in our DFT code (84 atoms): 71 s on 16 vCPUs (Intel Xeon).", "rev-vdW-DF2 single point on a slab in our DFT code, with a search for lower electronic states, 3 runs (84 to 88 atoms): 55 to 929 s each on 16 vCPUs (AMD EPYC, Intel Xeon).", "r²SCAN+rVV10 single point on a slab in our DFT code, with a search for lower electronic states, 2 runs (84 to 88 atoms): 183 to 331 s each on 16 vCPUs (AMD EPYC).", "optB88-vdW single point on a slab in our DFT code, with a search for lower electronic states, 2 runs (84 to 88 atoms): 81 to 107 s each on 16 vCPUs (Intel Xeon).", "RPBE single point on a slab in our DFT code, with a search for lower electronic states, 2 runs (84 to 88 atoms): 122 to 168 s each on 16 vCPUs (Intel Xeon).", "searches for saddles and their ends with a learned potential, and not DFT (88 atoms): 18 s on one shared H100.", "rev-vdW-DF2 force constants of an adsorbate by finite differences in our DFT code (88 atoms): 1,071 s on 16 vCPUs (Intel Xeon)."]}